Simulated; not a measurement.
{"formula": "Zr2Rh5As", "space_group": "Pbam", "property": "band gap", "method": {"name": "HSE06, without phonons or spin–orbit coupling", "program": "dft", "known_error": "In our tests HSE06 closed several narrow gaps, of up to 0.3 eV, and an optical one of 0.75 eV. A zero can also be false where the real crystal has a lower symmetry."}, "caution": "The crystal's structure or ground state is in some doubt; see the notes after the results.", "values": {"band_gap_eV": 0.0}, "structure": {"cell": {"a": 5.601, "b": 10.888, "c": 4.017}, "sites": [["Zr", "4g", 0.1785, 0.1421, 0], ["Rh", "2b", 0, 0, 0.5], ["Rh", "4g", 0.1885, 0.3939, 0], ["Rh", "4h", 0.0655, 0.7441, 0.5], ["As", "2d", 0, 0.5, 0.5]], "relaxed_in": "r²SCAN", "starting_structure": "a guess, made by putting other elements into another crystal's structure, and relaxing or resizing it with learned potentials"}, "ground_state": {"method": "r²SCAN", "program": "dft", "energy_above_hull_meV_per_atom": 0, "band_gap_eV": 0.0, "magnetic_order": "none"}, "notes_on_the_results": {"notes": ["The valence and conduction bands overlap, by at least 0.16 eV.", "The remaining notes are on the crystal's structure and ground state.", "The ground state's bands, in r²SCAN, touch or overlap only slightly, and that functional can close a real gap."]}, "run_times": {"this_property": ["HSE06 single point with band energies (16 atoms, 64 k-points, bands at 9 k-points): 56 s on 16 vCPUs (AMD EPYC)."]}}